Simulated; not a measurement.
{"material": "amorphous Ge₀.₈Si₀.₂O₂ on GaN", "family": "amorphous insulators on GaN and silicon carbide", "design": {"channel": "GaN", "host": "Ge", "guest": "Si", "share": 0.2, "nitrogen": 0}, "what": "one cell of amorphous Ge₀.₈Si₀.₂O₂", "formula": "Ge32O80Si8", "method": "Quenched from the melt with the learned potential PET-MAD, which also gave the vibrations, and relaxed with its cell in r²SCAN (our DFT code). The gap with vibrations is from one snapshot, so its difference from the gap at rest is noisy. A gap is at Γ. It passes over one filled level for every 20 anions, and up to as many empty ones that are spread over fewer than ten atoms. The optical permittivity is from r²SCAN in VASP.", "check_against_measurements": {"summary": "Barriers for holes were compared with 18 photoemission values from three groups, mostly of simple oxides on GaN. A change of insulator within one group's values was 0.63 eV off, against 1.03 eV for predicting no change, but among the metal oxides alone it was hardly better than predicting no change. Barriers for electrons failed the same check (1.6 eV off, no better than no change), and oxynitrides, the interface's own dipole and the other properties are unchecked.", "properties": {"barrier for holes": {"bar": "missed, with an error in a change of 0.63 eV, where 0.5 was allowed and predicting no change gives 1.03", "least_change_taken_as_resolved": "0.65 eV"}}, "failed": {"barrier for electrons": "an error in a change of 1.63 eV, against a bar of 0.50 and 1.60 for predicting no change"}}, "known_limit": "Against 12 measured cases on GaN and SiC, ten of this method's conduction edges were within about 0.8 eV, as often high as low. MgO's was about 3 eV too low, and that of an oxide of Al and Ti 1.5 eV too high. So a change in the barrier for electrons between insulators was no better than predicting none.", "caveats": ["By our own rule, a cell is partly crystallised if its cations' strongest Bragg peak is over half a perfect crystal's. Glassy ones have 0.15 to 0.4 of it, and some lie between.", "The hybrid's gaps of these glasses can miss those of real films by about 2 eV either way. Silica's is 9.9 eV against a measured 8.9 (Afanas'ev and Stesmans, 2000), and MgO's barriers on GaN are 2.3 eV for holes and 0.1 for electrons, against a measured 1.2 and 2.8 (Supardan and colleagues, 2019)."], "quench_ps": 14.1, "partly_crystallised": false, "density_g_cm3": 3.155, "optical_permittivity_zz": 2.361, "gap_ev": {"r2scan": 3.625, "hse06": 4.808, "dielectric_dependent_pbe0": 7.409, "dielectric_dependent_pbe0_with_vibrations": 6.795}, "cations": {"Ge": {"anions_around": 4.094, "median_bond_angstrom": 1.747}, "Si": {"anions_around": 4.0, "median_bond_angstrom": 1.622}}, "largest_force_left_ev_angstrom": 0.059, "structure_from_learned_potential": {"lattice_angstrom": [[12.677, 0.0, 0.0], [0.0, 12.677, 0.0], [0.0, 0.0, 12.677]], "sites_fractional": [["Ge", 0.9449, 0.0862, 0.5231], ["O", 0.4598, 0.9835, 0.7349], ["Ge", 0.9211, 0.4107, 0.4415], ["O", 0.9905, 0.1963, 0.5942], ["O", 0.8723, 0.319, 0.1492], ["O", 0.06, 0.9942, 0.928], ["O", 0.8655, 0.5107, 0.3626], ["Ge", 0.4542, 0.7577, 0.72], ["O", 0.5302, 0.2022, 0.0228], ["Ge", 0.8104, 0.8553, 0.2739], ["O", 0.1112, 0.3371, 0.0443], ["O", 0.5233, 0.4093, 0.4048], ["O", 0.2555, 0.0547, 0.8133], ["O", 0.1153, 0.544, 0.0585], ["Si", 0.7147, 0.7742, 0.0513], ["O", 0.4753, 0.1533, 0.2219], ["O", 0.2073, 0.6517, 0.225], ["O", 0.2409, 0.8733, 0.9458], ["O", 0.572, 0.0487, 0.5767], ["O", 0.7367, 0.8352, 0.1616], ["O", 0.8942, 0.2917, 0.3815], ["O", 0.4209, 0.1922, 0.8292], ["O", 0.935, 0.112, 0.7838], ["O", 0.1758, 0.6631, 0.8003], ["O", 0.4219, 0.5967, 0.9975], ["Ge", 0.3475, 0.9159, 0.0243], ["Si", 0.218, 0.0478, 0.1883], ["O", 0.0561, 0.432, 0.4581], ["Ge", 0.0325, 0.955, 0.3293], ["Ge", 0.7839, 0.5596, 0.007], ["Si", 0.5358, 0.3735, 0.5277], ["O", 0.5275, 0.2479, 0.5389], ["Si", 0.4364, 0.3976, 0.3114], ["O", 0.1245, 0.4579, 0.8685], ["O", 0.4883, 0.7567, 0.8542], ["O", 0.8943, 0.4947, 0.9481], ["Ge", 0.3809, 0.168, 0.3224], ["Ge", 0.109, 0.5485, 0.7663], ["O", 0.9011, 0.7727, 0.5867], ["O", 0.6139, 0.2985, 0.8096], ["O", 0.4802, 0.3728, 0.1934], ["Ge", 0.7476, 0.0741, 0.3762], ["Ge", 0.9201, 0.2258, 0.7109], ["O", 0.1454, 0.4723, 0.2569], ["Si", 0.1584, 0.4418, 0.9915], ["O", 0.5002, 0.3961, 0.9431], ["O", 0.1291, 0.9703, 0.2367], ["O", 0.1246, 0.8789, 0.7538], ["Ge", 0.2495, 0.5503, 0.3131], ["O", 0.7225, 0.9209, 0.6068], ["Ge", 0.594, 0.9561, 0.6772], ["O", 0.9299, 0.9165, 0.246], ["O", 0.325, 0.8061, 0.6988], ["O", 0.9966, 0.6231, 0.2165], ["Ge", 0.1953, 0.769, 0.7132], ["Ge", 0.7603, 0.939, 0.8653], ["Ge", 0.5365, 0.253, 0.1505], ["Si", 0.1109, 0.5739, 0.1817], ["Ge", 0.0208, 0.7753, 0.522], ["Ge", 0.3951, 0.055, 0.8289], ["O", 0.4469, 0.632, 0.6632], ["O", 0.972, 0.1822, 0.9995], ["Ge", 0.8467, 0.8898, 0.6453], ["Ge", 0.6478, 0.4287, 0.8611], ["Ge", 0.7496, 0.3599, 0.101], ["O", 0.8134, 0.1069, 0.4922], ["O", 0.7388, 0.9365, 0.3585], ["O", 0.5731, 0.4989, 0.7624], ["O", 0.8415, 0.735, 0.3405], ["O", 0.0171, 0.0687, 0.4063], ["O", 0.261, 0.1165, 0.2864], ["O", 0.7877, 0.2442, 0.6723], ["O", 0.028, 0.2034, 0.2196], ["O", 0.7012, 0.8523, 0.9528], ["O", 0.4243, 0.0062, 0.9554], ["O", 0.7226, 0.3505, 0.9666], ["O", 0.0149, 0.6437, 0.4546], ["O", 0.7723, 0.4426, 0.7614], ["O", 0.2305, 0.5758, 0.4473], ["Ge", 0.7605, 0.3735, 0.636], ["O", 0.812, 0.6909, 0.0337], ["O", 0.4172, 0.8057, 0.0629], ["Si", 0.5394, 0.1301, 0.4893], ["Si", 0.4617, 0.5127, 0.7052], ["O", 0.6608, 0.0011, 0.795], ["O", 0.8327, 0.0192, 0.952], ["O", 0.3773, 0.5104, 0.3], ["O", 0.9529, 0.9695, 0.5968], ["O", 0.9711, 0.5564, 0.7522], ["O", 0.426, 0.1032, 0.4339], ["O", 0.6692, 0.2785, 0.178], ["O", 0.5531, 0.8231, 0.6535], ["O", 0.6551, 0.4092, 0.561], ["O", 0.6785, 0.5528, 0.9198], ["O", 0.4522, 0.4336, 0.6038], ["O", 0.7551, 0.497, 0.1269], ["O", 0.0624, 0.8506, 0.4165], ["Ge", 0.5169, 0.2587, 0.8986], ["Ge", 0.3922, 0.4837, 0.9285], ["O", 0.1301, 0.7311, 0.5944], ["O", 0.1767, 0.124, 0.0923], ["O", 0.367, 0.4903, 0.7927], ["O", 0.2857, 0.4304, 0.9957], ["Ge", 0.1717, 0.9557, 0.8591], ["O", 0.605, 0.7083, 0.056], ["Ge", 0.072, 0.2137, 0.0885], ["Ge", 0.9517, 0.0764, 0.9157], ["Ge", 0.898, 0.2348, 0.2547], ["Ge", 0.9265, 0.6291, 0.3345], ["O", 0.1509, 0.5112, 0.6396], ["O", 0.3571, 0.3029, 0.3466], ["O", 0.9634, 0.3341, 0.7854], ["O", 0.8538, 0.8759, 0.7831], ["O", 0.3093, 0.9735, 0.1421], ["Ge", 0.4871, 0.7169, 0.9851], ["O", 0.6257, 0.1329, 0.3925], ["O", 0.8725, 0.4203, 0.5698], ["Ge", 0.1147, 0.5436, 0.5119], ["Ge", 0.9034, 0.4551, 0.8172], ["O", 0.8163, 0.1245, 0.2663]]}, "structure_after_r2scan": {"lattice_angstrom": [[12.791, 0.074, 0.027], [0.074, 12.799, -0.0], [0.027, -0.0, 12.311]], "sites_fractional": [["Ge", 0.945, 0.085, 0.5269], ["O", 0.4614, 0.985, 0.7315], ["Ge", 0.9207, 0.4137, 0.4369], ["O", 0.9914, 0.1933, 0.5992], ["O", 0.8685, 0.3153, 0.1465], ["O", 0.0595, 0.9985, 0.9278], ["O", 0.8678, 0.5145, 0.3562], ["Ge", 0.4552, 0.7574, 0.719], ["O", 0.5385, 0.1979, 0.0145], ["Ge", 0.8126, 0.8569, 0.276], ["O", 0.1122, 0.3363, 0.0415], ["O", 0.5256, 0.4044, 0.3958], ["O", 0.2562, 0.0541, 0.8121], ["O", 0.113, 0.5439, 0.0489], ["Si", 0.7104, 0.7708, 0.058], ["O", 0.4701, 0.1514, 0.2182], ["O", 0.2101, 0.6521, 0.2147], ["O", 0.2383, 0.8771, 0.9521], ["O", 0.5819, 0.051, 0.5777], ["O", 0.7319, 0.8381, 0.1669], ["O", 0.8891, 0.2941, 0.3827], ["O", 0.4188, 0.1911, 0.8259], ["O", 0.9177, 0.1137, 0.7889], ["O", 0.17, 0.6626, 0.8028], ["O", 0.4245, 0.5934, 0.0026], ["Ge", 0.3473, 0.9152, 0.0284], ["Si", 0.2195, 0.0507, 0.1918], ["O", 0.0552, 0.4308, 0.4504], ["Ge", 0.0311, 0.9549, 0.3263], ["Ge", 0.7769, 0.5557, 0.016], ["Si", 0.5402, 0.3746, 0.5232], ["O", 0.5361, 0.2506, 0.5411], ["Si", 0.4362, 0.3955, 0.3034], ["O", 0.1292, 0.4516, 0.8604], ["O", 0.4935, 0.7518, 0.8556], ["O", 0.8887, 0.494, 0.9553], ["Ge", 0.3798, 0.17, 0.3245], ["Ge", 0.1053, 0.5493, 0.7657], ["O", 0.9071, 0.7715, 0.5912], ["O", 0.6113, 0.3031, 0.8], ["O", 0.478, 0.3674, 0.1821], ["Ge", 0.7505, 0.0755, 0.3784], ["Ge", 0.9158, 0.2279, 0.7144], ["O", 0.1483, 0.4758, 0.2501], ["Si", 0.1596, 0.4394, 0.9877], ["O", 0.4972, 0.3928, 0.9415], ["O", 0.1275, 0.9748, 0.2326], ["O", 0.1258, 0.8791, 0.7549], ["Ge", 0.2534, 0.5512, 0.3041], ["O", 0.7243, 0.9132, 0.6095], ["Ge", 0.5965, 0.9542, 0.678], ["O", 0.9304, 0.915, 0.2409], ["O", 0.3251, 0.8044, 0.709], ["O", 0.0002, 0.628, 0.2117], ["Ge", 0.196, 0.7684, 0.7161], ["Ge", 0.7604, 0.9376, 0.8722], ["Ge", 0.5368, 0.2469, 0.1464], ["Si", 0.1124, 0.5771, 0.1745], ["Ge", 0.0247, 0.7753, 0.5224], ["Ge", 0.3945, 0.0547, 0.8277], ["O", 0.448, 0.6347, 0.6568], ["O", 0.9723, 0.1807, 0.0035], ["Ge", 0.849, 0.8876, 0.6483], ["Ge", 0.6447, 0.4299, 0.8609], ["Ge", 0.7444, 0.3548, 0.1034], ["O", 0.814, 0.1079, 0.4982], ["O", 0.7461, 0.9388, 0.3659], ["O", 0.5721, 0.5036, 0.7616], ["O", 0.8449, 0.7375, 0.3428], ["O", 0.0145, 0.0675, 0.4053], ["O", 0.2603, 0.1165, 0.2953], ["O", 0.7874, 0.2505, 0.6684], ["O", 0.0302, 0.2084, 0.223], ["O", 0.7022, 0.8443, 0.9532], ["O", 0.4237, 0.0032, 0.9566], ["O", 0.7183, 0.349, 0.9649], ["O", 0.0175, 0.6438, 0.4528], ["O", 0.7701, 0.4462, 0.7622], ["O", 0.231, 0.5732, 0.4421], ["Ge", 0.761, 0.3791, 0.6326], ["O", 0.8051, 0.6844, 0.0481], ["O", 0.4117, 0.8022, 0.0669], ["Si", 0.5448, 0.1333, 0.4907], ["Si", 0.4626, 0.5167, 0.7013], ["O", 0.6598, 0.9981, 0.8006], ["O", 0.8317, 0.0152, 0.9634], ["O", 0.3796, 0.5087, 0.2911], ["O", 0.9528, 0.9669, 0.5979], ["O", 0.9683, 0.5568, 0.7563], ["O", 0.4301, 0.1094, 0.4392], ["O", 0.6664, 0.2718, 0.1815], ["O", 0.5515, 0.8244, 0.651], ["O", 0.6576, 0.414, 0.5537], ["O", 0.6731, 0.5511, 0.9259], ["O", 0.4557, 0.4362, 0.5988], ["O", 0.7461, 0.4893, 0.136], ["O", 0.0616, 0.8486, 0.4117], ["Ge", 0.5167, 0.2587, 0.8902], ["Ge", 0.3921, 0.4835, 0.9298], ["O", 0.137, 0.7344, 0.591], ["O", 0.182, 0.1284, 0.093], ["O", 0.3678, 0.4955, 0.7905], ["O", 0.2857, 0.4311, 0.9972], ["Ge", 0.1718, 0.9579, 0.8603], ["O", 0.6009, 0.709, 0.0654], ["Ge", 0.075, 0.2147, 0.0883], ["Ge", 0.9469, 0.0744, 0.9212], ["Ge", 0.8987, 0.2334, 0.2546], ["Ge", 0.9287, 0.6318, 0.3317], ["O", 0.1471, 0.5123, 0.6359], ["O", 0.3563, 0.3047, 0.3433], ["O", 0.959, 0.335, 0.79], ["O", 0.8577, 0.8784, 0.79], ["O", 0.3127, 0.9765, 0.1487], ["Ge", 0.4855, 0.7138, 0.9904], ["O", 0.6284, 0.134, 0.3887], ["O", 0.8732, 0.427, 0.5691], ["Ge", 0.1141, 0.5409, 0.5038], ["Ge", 0.8999, 0.4562, 0.8205], ["O", 0.8219, 0.1222, 0.2662]]}, "run_times": ["r²SCAN and HSE06 on the channel's crystal in our DFT code (4 atoms): 11 s on 16 vCPUs (Intel Xeon).", "melt, quench and vibrations of the glass with PET-MAD, 6 runs (120 atoms): 2,340 to 3,196 s each on 4 vCPUs (AMD EPYC).", "r²SCAN relaxation of the glass in our DFT code, 6 runs (120 atoms): 107 to 389 s each on 16 vCPUs (AMD EPYC, Intel Xeon).", "levels of the glass in our DFT code, once with HSE06 and twice with dielectric-dependent PBE0, 6 runs (120 atoms): 426 to 855 s each on 16 vCPUs (AMD EPYC, Intel Xeon).", "melt and quench of the insulator on the channel with PET-MAD, 10 runs (297 atoms): 1,102 to 2,751 s each on 16 vCPUs (AMD EPYC).", "r²SCAN relaxation of the stack in our DFT code, 10 runs (387 atoms): 268 to 694 s each on 16 vCPUs (AMD EPYC, Intel Xeon)."]}